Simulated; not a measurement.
{"material": "amorphous Ge₂₉S₆₄Te₇", "nominal_atomic_percent": {"Ge": 29.0, "S": 64.0, "Te": 7.0}, "how_its_cells_were_made": "A learned potential (a NEP) cooled 6 melts of about 100 atoms (starting temperature 1200 K) at 0.7 K/ps, under 0.3 GPa, and another, PET-MAD, annealed them. VASP, in r²SCAN+rVV10 without spin, then relaxed each glass's atoms and volume at 0 K. The melts were cooled under a load, which was chosen to bring six trial glasses near their measured densities. So fast a quench leaves more disorder than a real glass has, and the composition may really crystallise or unmix.", "cell": "Number 1 of 6. One cell's values scatter about the glass's.", "atoms_in_the_cell": {"Ge": 29, "S": 64, "Te": 7}, "structure": {"method": "A learned potential's quench, last relaxed in r²SCAN+rVV10 by our DFT code.", "cubic_cell_side_angstrom": 14.081, "positions_angstrom": {"Ge": [[11.38, 5.4, 6.25], [13.31, 6.59, 8.68], [11.65, 6.37, 13.39], [8.11, 7.51, 0.71], [5.17, 13.16, 10.41], [1.33, 8.59, 10.5], [5.9, 6.57, 7.08], [13.35, 3.08, 8.3], [0.92, 4.51, 0.23], [0.95, 10.88, 3.84], [6.56, 1.97, 12.37], [11.7, 10.91, 4.6], [3.09, 13.13, 4.88], [3.77, 8.37, 8.9], [8.36, 5.2, 12.45], [13.32, 1.34, 13.12], [6.84, 7.18, 9.71], [13.25, 8.12, 5.57], [4.2, 4.34, 5.08], [2.13, 1.96, 6.5], [8.04, 12.91, 12.17], [9.84, 1.66, 3.53], [6.57, 1.75, 4.77], [8.86, 9.7, 3.25], [9.23, 2.77, 6.7], [3.34, 2.18, 13.69], [11.51, 1.0, 1.2], [2.2, 0.42, 11.68], [1.15, 7.45, 0.74]], "S": [[10.19, 7.97, 0.06], [8.7, 10.19, 5.45], [1.49, 9.87, 12.36], [14.04, 5.81, 1.78], [5.4, 2.84, 14.08], [2.06, 11.35, 5.73], [4.18, 7.96, 6.76], [2.25, 9.98, 9.0], [3.02, 14.05, 13.7], [5.85, 12.34, 8.48], [0.29, 8.73, 3.76], [7.4, 5.44, 0.36], [11.29, 2.91, 2.37], [10.15, 13.81, 2.4], [1.92, 6.13, 13.15], [9.4, 11.35, 13.07], [10.0, 2.98, 8.81], [13.25, 8.12, 10.3], [11.16, 6.51, 8.15], [8.43, 7.11, 11.23], [13.67, 0.44, 1.05], [6.67, 8.87, 13.72], [7.43, 3.66, 11.19], [7.89, 11.29, 2.02], [0.91, 1.58, 8.35], [12.32, 9.88, 6.5], [2.79, 5.56, 3.87], [3.16, 3.91, 7.0], [5.63, 5.43, 9.0], [13.5, 3.57, 12.97], [13.25, 12.27, 3.8], [11.63, 1.76, 8.97], [8.78, 13.35, 10.11], [10.56, 10.2, 9.67], [4.9, 12.6, 3.64], [2.19, 11.03, 2.04], [7.95, 7.69, 2.94], [7.96, 0.63, 13.48], [11.83, 6.73, 4.56], [9.41, 4.69, 5.57], [2.63, 2.62, 11.63], [2.62, 6.83, 10.04], [0.57, 7.09, 6.97], [5.97, 12.06, 12.17], [5.66, 1.26, 10.47], [4.64, 2.51, 3.91], [3.93, 6.01, 2.23], [10.33, 1.15, 5.64], [7.06, 2.33, 6.9], [9.82, 11.92, 5.32], [12.99, 3.81, 6.23], [7.89, 2.64, 3.2], [2.95, 13.06, 10.18], [2.0, 0.16, 3.29], [6.16, 5.42, 5.23], [0.01, 0.12, 11.44], [2.22, 3.08, 1.3], [3.64, 0.32, 6.64], [13.93, 4.71, 9.7], [11.05, 9.69, 2.84], [5.51, 8.9, 10.21], [7.76, 7.65, 7.69], [10.45, 4.59, 12.67], [11.11, 1.08, 13.07]], "Te": [[13.72, 9.38, 13.79], [3.21, 8.5, 2.14], [5.78, 10.26, 1.37], [6.72, 13.28, 5.01], [8.02, 11.26, 9.19], [11.28, 11.29, 11.56], [0.59, 1.74, 4.44]]}}, "density": {"method": "The volume that VASP's r²SCAN+rVV10 gave after the learned potential's quench.", "known_error": "It was about 4% under the measured density in 32 chalcogenide glasses and films.", "g_per_cm3": 3.0}, "thermal_conductivity": {"method": "Calculated by the harmonic theory of Allen and Feldman, in r²SCAN+rVV10 without spin, by our plane-wave PAW DFT code. That relaxed the cell's atoms again at its volume, to 0.003 eV/Å, and found its force constants by perturbation theory, at 300 eV and Γ. They were interpolated to 4×4×4 wavevectors. The long-ranged forces of the Born charges are left out in this cell, where the filled and empty levels at that k-point, which may be a defect's, lie within 0.5 eV, and the levels there are smeared by 0.05 eV. A mode's diffusivity sums its couplings to the others by the heat flux, and we gave that sum's delta function a Gaussian's standard deviation of 0.57 meV, which is four spacings of the lower half of the modes. The modes have Bose–Einstein statistics, and the structure is frozen at every temperature. Anharmonicity, the long free paths of sound waves, any electrons' heat and a film's interfaces are left out.", "known_error": "It usually reads low, and it failed its check on changes. For about 35 chalcogenide glasses and films at room temperature, it gave a median of about 0.75 of the measured value, and 0.6 to 1.15 for eight in ten. Most bulk selenides read about 0.7, as did Ge₂Sb₂Te₅, the best-measured film, while one laboratory's films and two Te-rich glasses mostly read high. It followed the changes among bulk Ge–Ga–Se glasses, but among like tellurides it did worse than assuming none. Other temperatures are unchecked, and many such glasses soften or crystallise below 600 K.", "at_300_k_w_per_m_k": 0.172, "along_x_y_and_z_at_300_k_w_per_m_k": [0.219, 0.169, 0.13], "by_temperature_w_per_m_k": {"100 K": 0.142, "150 K": 0.157, "200 K": 0.165, "250 K": 0.17, "300 K": 0.172, "400 K": 0.175, "500 K": 0.177, "600 K": 0.178}}, "run_times": ["r²SCAN+rVV10 relaxation, perturbation theory and Allen–Feldman sums in our DFT code (100 atoms): 488 s on 16 vCPUs (AMD EPYC)."]}